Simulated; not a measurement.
{"formula": "Pd2MnIn", "space_group": "Fm-3m", "property": "vacancy", "of": {"defect": "Mn vacancy", "charge": 0}, "method": {"name": "r²SCAN supercell, relaxed in a fixed cell", "program": "dft", "known_error": "In 25 pure metals the vacancy's energy was 0.3 eV from the measured one on average and up to 1.1 eV off; no alloy or metallic compound was checked, and of magnetic compounds only two oxides, whose O vacancies were 0.3 and 0.9 eV too high."}, "notes": ["It is in a ferromagnetic supercell of 64 atoms that repeats every 11.0 Å.", "In the compound the chemical potential of Mn is at most its element's, and wherever it is lower, the vacancy costs less by as much.", "The remaining notes are on the crystal's structure and ground state.", "r²SCAN can give a metal moments that are too large, or that the real one lacks, and can choose the wrong order."], "caution": "The crystal's structure or ground state is in some doubt; see the notes after the results.", "structure": {"cell": {"a": 6.376}, "sites": [["Pd", "8c", 0.25, 0.25, 0.25], ["Mn", "4a", 0, 0, 0], ["In", "4b", 0.5, 0.5, 0.5]], "relaxed_in": "r²SCAN", "starting_structure": "a calculated one from the Materials Project"}, "values": {"formation_energy_with_its_atom_put_in_its_element_eV": 1.5, "the_same_with_no_atom_moved_eV": 1.54, "element_as": "antiferromagnetic δ-Mn (space group Im-3m, lower in r²SCAN than its usual form)", "change_of_net_moment_muB": -4.2}, "ground_state": {"method": "r²SCAN", "program": "dft", "energy_above_hull_meV_per_atom": 0, "magnetic_order": "ferromagnetic", "kind_of_order_is_decided_in_this_method": false}, "notes_on_the_results": {"notes": ["Relaxing moves the nearest atoms: 8 Pd by 0.02 Å outwards; 6 In by 0.05 Å inwards.", "A learned potential (PET-OMat) gave DFT its first guess, and found no other low minimum by pushing the atoms around this vacancy.", "The remaining notes are on the crystal's structure and ground state.", "The magnetic order is undecided, since the lowest states are too close to rank with confidence."]}, "run_times": {"this_property": ["The learned potential PET-OMat, relaxations of a supercell with a vacancy (63 atoms, 1 defect position): 26 s on 16 vCPUs (AMD EPYC).", "r²SCAN relaxation in a fixed cell, 2 runs (3×3×3 k-mesh, spin-polarised, 3 steps): 28 s (63 atoms) and 40 s (64 atoms) on 16 vCPUs (Intel Xeon).", "r²SCAN single point, 2 runs (4 atoms, spin-polarised): 4 s (432 k-points) and 16 s (3,456 k-points) on 4 vCPUs.", "r²SCAN single point, 2 runs (63 atoms, spin-polarised): 34 s (3×3×3 k-mesh) and 3.0 min (6×6×6 k-mesh) on 16 vCPUs (Intel Xeon).", "Together these used 84 vCPU-minutes.", "Its runs, timed or not, include those on the perfect crystal, but not any shared ones behind its element's energy."]}}